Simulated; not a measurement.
{"material": "amorphous Y₆₂Zr₂₃La₁₅ oxide", "family": "amorphous high-κ oxides", "design": {"base": "Y", "second": "La", "second_percent": 15, "third": "Zr", "third_percent": 23, "fourth": null, "fourth_percent": 0, "nitrogen": 0}, "nominal_atomic_percent": {"La": 5.74, "O": 61.76, "Y": 23.71, "Zr": 8.8}, "method": "One cell of this glass, which learned potentials quenched from the melt and DFT then relaxed. One cell's values scatter about the glass's. Springs kept the hot anions from pairing. So fast a quench leaves more disorder than a real glass has, and the composition may really crystallise or unmix. VASP then calculated the cells in r²SCAN+rVV10 at one k-point, without spin. A cell counts as relaxed if no force is over 0.15 eV/Å. A learned potential proposes how the ions follow a strain or a field, and directions in which it slides are pinned. That can leave one cell's modulus a fifth too high. The moduli are Voigt's averages, an upper bound. Neighbours are counted within 1.32 times the cation's usual distance to its three nearest anions, and their means are over the cations. The mean bond length averages each kind of bond's median. The formation energy is from the elements' crystals and molecules, whose runs had their own cutoff and k-meshes, with no correction. The electrons' responses are plain r²SCAN's. The spectrum is of independent electrons on a finer mesh, with the empty bands raised by HSE06's shift. Tauc's line is fitted where α is 30,000 to 200,000 per cm, and no gap is given where it ends well below the cells' lowest transitions. The index is at 633 nm, from ε∞ in a finite field, with that spectrum's dispersion.", "check_against_measurements": {"summary": "Against measurements on dense films and bulk glasses of oxides and oxynitrides, this method's mean error, and its root-mean-square error in a change, were: density 1% low and 5% (45 cases); Young's modulus 18% low and 21% (29 cases); index 1% high and 3% (34 cases); dielectric constant κ 3% low and 37% (76 cases); Tauc gap 13% low and 23% (31 cases, and 1 with no value). Over amorphous materials of all sorts, they were 1% high and 2% for 50 bond lengths, and 1% high and 13% for 53 coordination numbers. No formation energy or thermal conductivity was compared.", "properties": {"density": {"bar": "met", "least_change_taken_as_resolved": "12%"}, "Young's modulus": {"bar": "missed, with an error in a change of 21% (23% among films), against a bar of 11% and 64% for predicting no change", "least_change_taken_as_resolved": "26%"}, "refractive index": {"bar": "missed, with an error in a change of 4.1% among films, against a bar of 3.5% and 19% for predicting no change", "least_change_taken_as_resolved": "7%"}, "dielectric constant κ": {"bar": "missed, with an error in a change of 37% (45% among films), against a bar of 15% and 90% for predicting no change", "least_change_taken_as_resolved": "57%"}, "Tauc gap": {"bar": "missed, with an error in a change of 23%, against a bar of 9% and 39% for predicting no change", "least_change_taken_as_resolved": "26%"}, "mean bond length": {"bar": "missed, with an error in a change of 2.7% among films, against a bar of 2% and 22% for predicting no change", "least_change_taken_as_resolved": "4%"}, "mean coordination number": {"bar": "missed, with an error in a change of 13% (15% among films), against a bar of 10% and 69% for predicting no change", "least_change_taken_as_resolved": "17%"}}}, "atoms_in_the_cell": {"La": 5, "O": 63, "Y": 25, "Zr": 9}, "density_g_per_cm3": 5.384, "youngs_modulus_gpa": 125.548, "mean_coordination": 6.256, "mean_bond_length_angstrom": 2.269, "formation_energy_ev_per_atom": -3.788, "static_dielectric_constant": 20.575, "refractive_index": 2.043, "tauc_gap_ev": 5.308, "bulk_modulus_gpa": 116.931, "shear_modulus_gpa": 47.518, "electronic_dielectric_constant": 4.049, "hse06_gap_between_levels_at_gamma_ev": 4.943, "failures": [], "structure_from_the_learned_potential": {"cubic_cell_side_angstrom": 11.355, "positions_angstrom": {"La": [[8.488, 8.576, 10.15], [10.803, 2.189, 2.9], [2.57, 4.346, 7.625], [10.751, 5.945, 1.475], [4.484, 0.974, 7.339]], "O": [[6.31, 6.023, 2.723], [9.185, 6.613, 3.062], [10.147, 6.841, 6.034], [0.065, 10.909, 7.525], [4.009, 3.021, 6.151], [9.327, 8.916, 1.207], [8.686, 6.128, 0.298], [9.045, 1.023, 3.961], [6.923, 7.579, 8.306], [10.352, 0.343, 1.261], [0.151, 9.294, 5.526], [1.711, 10.473, 0.044], [11.342, 1.214, 9.604], [1.793, 1.724, 2.654], [10.361, 10.122, 10.262], [4.87, 11.037, 0.138], [0.937, 6.785, 3.213], [2.128, 1.466, 7.953], [2.549, 4.328, 3.799], [3.49, 0.254, 5.212], [3.673, 10.149, 8.356], [8.668, 4.374, 6.348], [6.521, 0.579, 3.203], [2.426, 2.461, 11.082], [1.457, 5.072, 9.555], [6.481, 10.106, 9.351], [10.338, 4.178, 3.977], [3.565, 7.929, 0.435], [4.318, 2.552, 1.606], [6.65, 2.471, 0.016], [6.218, 8.722, 3.21], [10.848, 3.392, 8.027], [8.938, 9.437, 7.133], [3.313, 10.33, 2.748], [5.284, 8.76, 5.85], [0.468, 0.853, 5.094], [4.973, 1.568, 9.453], [6.438, 11.325, 5.899], [4.199, 6.058, 5.754], [1.468, 5.983, 6.322], [5.941, 4.984, 0.021], [9.481, 2.969, 10.638], [3.369, 5.265, 0.412], [3.864, 6.843, 2.999], [6.693, 2.426, 7.031], [7.709, 4.813, 9.107], [8.16, 0.992, 9.271], [1.128, 3.177, 6.063], [6.91, 6.173, 5.464], [4.753, 4.438, 8.545], [9.283, 1.458, 6.562], [9.76, 7.282, 8.9], [8.204, 3.763, 1.937], [0.525, 9.59, 2.741], [3.989, 7.316, 9.041], [2.704, 8.361, 4.903], [9.029, 9.568, 4.051], [1.504, 8.494, 8.636], [0.691, 7.792, 0.519], [0.273, 3.866, 1.111], [7.929, 11.206, 0.308], [6.687, 3.229, 4.411], [6.178, 7.675, 0.016]], "Y": [[8.213, 4.883, 3.991], [10.882, 4.69, 6.018], [5.751, 4.261, 6.33], [8.454, 6.355, 7.364], [9.918, 10.848, 5.639], [5.835, 6.105, 9.432], [2.373, 8.383, 2.195], [10.53, 8.013, 4.131], [2.407, 3.723, 1.694], [1.726, 10.429, 4.501], [7.675, 7.603, 1.895], [8.609, 2.935, 8.192], [4.667, 9.226, 10.305], [6.335, 2.516, 2.26], [8.423, 10.864, 2.455], [6.852, 9.558, 7.245], [3.061, 0.561, 1.125], [0.442, 3.255, 10.277], [2.516, 2.263, 4.718], [2.078, 6.999, 10.253], [5.135, 10.474, 4.117], [4.523, 3.278, 10.666], [3.343, 8.299, 7.14], [1.507, 10.841, 9.158], [10.966, 8.486, 7.525]], "Zr": [[5.488, 7.192, 4.467], [9.629, 0.721, 10.609], [11.222, 9.743, 0.79], [7.977, 4.243, 11.298], [2.412, 6.203, 4.561], [0.257, 1.6, 7.2], [7.525, 1.578, 5.352], [6.446, 0.566, 10.442], [4.844, 6.407, 1.173]]}}, "structure_relaxed_by_dft": {"cubic_cell_side_angstrom": 11.354, "positions_angstrom": {"La": [[8.489, 8.582, 10.139], [10.804, 2.187, 2.902], [2.587, 4.384, 7.613], [10.744, 5.926, 1.497], [4.476, 0.97, 7.333]], "O": [[6.306, 6.013, 2.733], [9.171, 6.617, 3.077], [10.143, 6.844, 6.027], [0.074, 10.909, 7.519], [4.014, 3.024, 6.149], [9.318, 8.922, 1.206], [8.683, 6.128, 0.298], [9.041, 1.031, 3.956], [6.928, 7.582, 8.308], [10.35, 0.35, 1.257], [0.155, 9.303, 5.528], [1.718, 10.461, 0.045], [11.335, 1.215, 9.583], [1.799, 1.713, 2.663], [10.372, 10.124, 10.256], [4.874, 11.036, 0.137], [0.926, 6.78, 3.219], [2.13, 1.468, 7.949], [2.536, 4.329, 3.799], [3.491, 0.259, 5.208], [3.683, 10.149, 8.343], [8.673, 4.369, 6.351], [6.514, 0.582, 3.211], [2.424, 2.445, 11.082], [1.479, 5.062, 9.554], [6.483, 10.1, 9.353], [10.344, 4.18, 3.972], [3.561, 7.924, 0.429], [4.319, 2.554, 1.607], [6.648, 2.476, 0.012], [6.215, 8.711, 3.199], [10.842, 3.4, 8.026], [8.94, 9.438, 7.145], [3.314, 10.326, 2.745], [5.282, 8.751, 5.84], [0.463, 0.869, 5.098], [4.976, 1.565, 9.451], [6.451, 11.31, 5.9], [4.188, 6.057, 5.755], [1.461, 6.028, 6.329], [5.945, 4.98, 0.035], [9.475, 2.96, 10.617], [3.368, 5.259, 0.415], [3.856, 6.829, 2.998], [6.698, 2.422, 7.034], [7.695, 4.81, 9.11], [8.163, 0.978, 9.263], [1.132, 3.196, 6.067], [6.908, 6.165, 5.471], [4.762, 4.444, 8.549], [9.287, 1.467, 6.563], [9.766, 7.271, 8.894], [8.223, 3.758, 1.94], [0.52, 9.59, 2.74], [3.976, 7.304, 9.024], [2.704, 8.37, 4.869], [9.026, 9.573, 4.06], [1.511, 8.507, 8.643], [0.682, 7.779, 0.528], [0.274, 3.86, 1.099], [7.928, 11.215, 0.312], [6.683, 3.228, 4.417], [6.174, 7.675, 0.007]], "Y": [[8.216, 4.876, 4.0], [10.884, 4.695, 6.018], [5.76, 4.259, 6.348], [8.456, 6.354, 7.364], [9.914, 10.855, 5.652], [5.835, 6.118, 9.448], [2.372, 8.385, 2.198], [10.532, 8.021, 4.133], [2.409, 3.713, 1.692], [1.72, 10.443, 4.487], [7.675, 7.589, 1.893], [8.605, 2.928, 8.199], [4.659, 9.229, 10.304], [6.338, 2.522, 2.268], [8.414, 10.863, 2.456], [6.847, 9.547, 7.242], [3.063, 0.553, 1.128], [0.449, 3.256, 10.268], [2.517, 2.271, 4.728], [2.068, 7.0, 10.253], [5.133, 10.459, 4.121], [4.522, 3.275, 10.662], [3.33, 8.292, 7.129], [1.512, 10.844, 9.154], [10.973, 8.483, 7.522]], "Zr": [[5.486, 7.177, 4.464], [9.631, 0.726, 10.608], [11.224, 9.736, 0.785], [7.973, 4.238, 11.295], [2.405, 6.208, 4.554], [0.254, 1.61, 7.205], [7.523, 1.575, 5.354], [6.451, 0.564, 10.436], [4.839, 6.406, 1.178]]}}, "run_times": ["melt and quench on the learned potential PET-MAD-S 1.6 (with VASP's single points, to correct its pressure), 6 runs (102 atoms): 6,349 to 12,655 s each on 4 vCPUs (AMD EPYC).", "r²SCAN+rVV10 relaxation in VASP, 6 runs (102 atoms): 494 to 1,009 s each on 16 vCPUs (AMD EPYC, Intel Xeon).", "r²SCAN response to a field in VASP, 4 runs (102 atoms): 2,743 to 8,604 s each on 16 vCPUs (AMD EPYC).", "r²SCAN+rVV10 force constants in VASP, 4 runs (102 atoms): 638 to 1,366 s each on 16 vCPUs (AMD EPYC).", "r²SCAN+rVV10 elastic constants in VASP, 6 runs (102 atoms): 1,047 to 1,679 s each on 16 vCPUs (AMD EPYC, Intel Xeon).", "HSE06 levels in VASP, 4 runs (102 atoms): 499 to 644 s each on 16 vCPUs (AMD EPYC, Intel Xeon).", "r²SCAN optical spectrum in VASP, 4 runs (102 atoms): 863 to 1,651 s each on 16 vCPUs (AMD EPYC)."]}